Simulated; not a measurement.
{"formula": "LaPd4In2", "space_group": "I4/mmm", "property": "surface energy and work function", "of": {"face": "(1 0 1)", "termination": "2 Pd, with In at 0.21 Å beneath it as cut"}, "method": {"name": "r²SCAN on a slab", "program": "dft", "known_error": "In our r²SCAN tests, work functions were 0.2 eV too low on average and up to 0.7 (37 faces of 16 crystals), and five elements' mean surface energies within 21% of measurement; compounds' are untested."}, "notes": ["The surface stress is rough: in our test on one face of a metal, it went from 0.8 to 1.9 N/m with the mesh and the thickness.", "The cut breaks 13.1 La–Pd (3.47 Å), 13.1 Pd–In (2.86 Å), 13.1 Pd–Pd (2.76 to 3.03 Å) and 3.3 In–In (2.87 Å) bonds per nm², for the two new faces together.", "The slab is bare and stoichiometric. A learned potential (PET-OMat) chose its cut and starting positions, from which r²SCAN relaxed it. A reconstruction may have been missed, and no other thickness was tried."], "values": {"surface_energy_J_per_m2": 1.08, "work_function_eV": 4.4, "tensile_surface_stress_averaged_over_directions_N_per_m": 0.9, "outer_atoms_move_out_from_slab_middle_A": {"Pd": -0.18}}, "structure": {"cell": {"a": 6.85, "c": 5.748}, "sites": [["La", "2a", 0, 0, 0], ["Pd", "8h", 0.2987, 0.2987, 0], ["In", "4d", 0, 0.5, 0.25]], "relaxed_in": "r²SCAN", "starting_structure": "a calculated one from the Alexandria database", "slab": {"atoms": 28, "thickness_A": 17.6, "surface_cell": {"a": 5.63, "b": 5.63, "gamma": 105.1}}}, "ground_state": {"method": "r²SCAN", "program": "dft", "energy_above_hull_meV_per_atom": 0, "magnetic_order": "none"}, "notes_on_the_results": {"notes": ["Another cut of this face gives 1.15 J/m²."]}, "run_times": {"this_property": ["The learned potential PET-OMat, first guess at the structure, which DFT may not use (7 atoms): 8 s on 4 vCPUs (AMD EPYC).", "The learned potential PET-OMat, screening and relaxations of candidate slabs, 4 runs (at most 112 atoms): from 29 s (1 face) to 3.0 min (12 faces) on 16 vCPUs, summing to 5.3 min.", "r²SCAN relaxation in a fixed cell, 5 runs (cell with vacuum, 4 steps): from 24 s (28 atoms, 36 k-points) to 1.8 min (28 atoms, 49 k-points) on 16 vCPUs, summing to 5.7 min.", "r²SCAN single point, 7 runs: from 19 s (21 atoms, 100 k-points, cell with vacuum) to 83 s (56 atoms, 32 k-points, cell with vacuum) on 16 vCPUs (AMD EPYC), summing to 5.0 min.", "r²SCAN single point, 3 runs (7 atoms): from 68 s (1,400 k-points) to 73 s (1,472 k-points) on 4 vCPUs (Intel Xeon), summing to 3.6 min.", "Together these used 4.5 vCPU-hours.", "These runs were for 5 cuts of its faces together."]}}